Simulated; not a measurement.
{"formula": "Ho2In", "space_group": "P6_3/mmc", "property": "orbital make-up of the electronic states", "method": {"name": "r²SCAN, with Löwdin's projections of the states", "program": "our DFT code", "known_error": "In our tests on 61 crystals, our DFT code and VASP agreed within 0.05 eV on a centre and 1 point on a share nine times in ten, but another choice of orbitals often changes a share by 10 to 60% of itself, and typically moves a centre by 0.1 eV, or by 0.3 for an early metal's d and 0.7 for a metal's p."}, "notes": ["Our DFT code projects the states on free atoms' orbitals, made orthogonal by Löwdin's method, and our own script averages over energy, so counts and shares are approximate.", "A shell's centre is the mean energy of the middle 80% of its filled states, over all its element's atoms, and its marks are the means around their 10% and 90% points. Its count includes its share of the bonds, so a formally empty shell has one too.", "Energies are from the Fermi level, and states are counted down to −17 eV. A shell may have gaps between its marks, so its centre is a mean and needn't be a level. Weight in a distant band can pull a mark far out, and the centre too.", "Densities of states are of both spins, and are converged to about 5%, except beside narrow peaks and in dips. Those at the Fermi level are averaged over about 0.1 eV, so beside a steep edge they take in its tail.", "The rest of the states lies in shells that aren't named, such as most elements' outer s, or in no orbital, as between the atoms. Most metals' empty p shells aren't projected on, so their neighbours' counts and shares take in part of that weight.", "The d shell of Ho is wide enough to take in part of the neighbours' states, so its weight in the filled states and at the Fermi level can be too high.", "These states are calculated without spin–orbit coupling, which would split In 5p.", "The remaining notes are on the crystal's structure and ground state.", "Ho is calculated as trivalent, with its 4f electrons held in the core, so their moment and levels are left out. Its PAW file is pslibrary's, regenerated with an added f projector that was set by agreement with VASP."], "caution": "The crystal's structure or ground state is in some doubt; see the notes after the results.", "structure": {"cell": {"a": 5.334, "c": 6.675}, "sites": [["Ho", "2a", 0, 0, 0], ["Ho", "2c", "1/3", "2/3", 0.25], ["In", "2d", "1/3", "2/3", 0.75]], "relaxed_in": "r²SCAN", "starting_structure": "a measured one from the Crystallography Open Database"}, "values": {"filled_shells": {"Ho 5d": {"electrons_per_atom": 2.0, "centre_eV": -1.54, "lower_mark_eV": -4.7, "upper_mark_eV": -0.2}, "In 5s": {"electrons_per_atom": 1.1, "centre_eV": -5.82, "lower_mark_eV": -6.7, "upper_mark_eV": -4.0}, "In 5p": {"electrons_per_atom": 2.5, "centre_eV": -1.8, "lower_mark_eV": -3.6, "upper_mark_eV": -0.7}}, "states_at_the_fermi_level_per_eV_per_atom": 0.91, "mean_states_per_eV_per_atom_in_ranges_from_the_fermi_level": {"−1.5 to 0 eV": 0.82, "−0.3 to 0 eV": 0.79, "0 to 0.3 eV": 0.87, "0 to 1.5 eV": 0.84}, "shares_at_the_fermi_level_percent": {"Ho 5d": 85, "In 5p": 9, "the rest": 5}, "states_at_the_fermi_level_per_eV_per_atom_of_its_element": {"Ho 5d": 1.17, "In 5s": 0.013, "In 5p": 0.25}}, "ground_state": {"method": "r²SCAN", "program": "our DFT code", "energy_above_hull_meV_per_atom": 0, "magnetic_order_without_4f_moments": "ferromagnetic", "kind_of_order_is_decided_in_this_method": false}, "notes_on_the_results": {"notes": ["Within 1.5 eV of the Fermi level the density of states, per eV and atom and averaged over about 0.1 eV, is highest (1.55) at −1.00 eV. It stays above half of that from −1.28 to −0.83 eV. Within 1.5 eV of the Fermi level it is lowest (0.41) at −0.40 eV.", "The remaining notes are on the crystal's structure and ground state.", "An estimate puts this formula's other structure higher. It rests on a stored DFT result in VASP's r²SCAN, shifted by a fit to the scale of our DFT code's r²SCAN. Only the shift depends on a structure that a learned potential relaxed.", "The magnetic order is undecided, since the lowest states are too close to rank with confidence. DFT often gives a metal weak moments, outside its 4f shells, that the real one lacks, so this one's may not be real."]}, "run_times": {"this_property": ["Our DFT code, r²SCAN single point with density of states (6 atoms, 384 k-points, 1,960-point k-mesh for the density of states, spin-polarised): 37 s on 16 vCPUs (AMD EPYC)."]}}